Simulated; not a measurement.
{"formula": "CdSnSbP", "space_group": "I2_12_12_1", "property": "Mössbauer parameters", "of": {"nucleus": "121Sb"}, "method": {"name": "r²SCAN+rVV10", "program": "dft", "known_error": "In our tests its isomer shifts missed 16 measured ones by 0.5 mm/s on average, and its quadrupole couplings missed 83 measured ones of various elements, three of them Sb's, by 10% in the median."}, "notes": ["The parameters are for atoms at rest. Velocities are for the γ ray of 37.13 keV. The coupling is eQVzz, for the ground level's tabulated quadrupole moment Q of −543 mb (Stone, IAEA, INDC(NDS)-0833, 2021).", "The isomer shift is against InSb, from the density at the nucleus by a straight line that is fitted to the measured shifts of 16 sites. In our tests that line put InSb itself at +0.47 mm/s, and not at zero. How well it ranks similar crystals hasn't been tested.", "Spin–orbit coupling is left out, which can move the gradients at and beside Sn and Sb. In our tests it moved some heavy elements' by next to nothing, and Bi's in Bi₂Se₃ by over half."], "caution": "The crystal's structure or ground state is in some doubt; see the notes after the results.", "values": {"sites": {"Sb": {"isomer_shift_mm_per_s": -0.14, "quadrupole_coupling_mm_per_s": 11.16, "Vzz_1e21_V_per_m2": -25.4, "asymmetry": 0.72, "Vzz_axis": "at 86° to its shortest bond (to Sn)"}}}, "structure": {"cell": {"a": 6.127, "b": 6.263, "c": 12.296}, "sites": [["Cd", "4c", 0, 0.25, 0.1033], ["Sn", "4c", 0, 0.25, 0.6174], ["Sb", "4a", 0.2354, 0, 0.25], ["P", "4b", 0.25, 0.516, 0]], "relaxed_in": "r²SCAN+rVV10", "starting_structure": "a calculated one from the Open Quantum Materials Database"}, "ground_state": {"method": "r²SCAN+rVV10", "program": "dft", "energy_above_hull_meV_per_atom": 44, "magnetic_order": "none"}, "notes_on_the_results": {"notes": ["By Löwdin's projections, Sb's valence shell holds 1.70 s and 3.87 p electrons, of which the p orbital along the axis of Vzz holds 1.58 electrons, and the two across it 1.14 each on average. These counts move charge from anions to cations, so they compare only between sites with like neighbours, and to about 0.03 electron. In our tests such counts followed large changes of a gradient, but not always those of about 10%. In a few test crystals an s electron was worth about −19 mm/s of shift, and a p electron +1.", "The remaining notes are on the crystal's structure and ground state.", "In r²SCAN+rVV10, a gap as narrow as this crystal's is often half the real one, or less."]}, "run_times": {"this_property": ["r²SCAN+rVV10 single point with electric field gradients, 2 runs (8 atoms): 21 s (864 k-points) and 42 s (2,000 k-points) on 16 vCPUs (AMD EPYC).", "r²SCAN+rVV10 single point (8 atoms, 432 k-points): 12 s on 16 vCPUs (AMD EPYC).", "Together these used 20 vCPU-minutes."]}}